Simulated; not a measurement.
{"formula": "Sr4Pt3Au", "space_group": "Pmm2", "property": "Mössbauer parameters", "of": {"nucleus": "197Au"}, "method": {"name": "r²SCAN", "program": "dft", "known_error": "Those of linear gold(I) were 11 to 38% too small, and those of square-planar gold(III) up to 1.9 mm/s off, most of all where the measured one is near zero."}, "notes": ["Spin–orbit coupling is left out, which can move the gradients at and beside Pt and Au. In our tests it moved some heavy elements' by next to nothing, and Bi's in Bi₂Se₃ by over half.", "The line was fitted to shifts from −1.47 to +2.45 mm/s, so one outside that range may be further off."], "structure": {"cell": {"a": 4.228, "b": 4.538, "c": 11.275}, "sites": [["Sr", "1a", 0, 0, 0], ["Sr", "1b", 0, 0.5, 0.292], ["Sr", "1c", 0.5, 0, 0.506], ["Sr", "1d", 0.5, 0.5, 0.7746], ["Pt", "1a", 0, 0, 0.719], ["Pt", "1b", 0, 0.5, 0.5689], ["Pt", "1c", 0.5, 0, 0.2175], ["Au", "1d", 0.5, 0.5, 0.0691]], "relaxed_in": "r²SCAN", "starting_structure": "a calculated one from the Alexandria database"}, "values": {"sites": {"Au": {"isomer_shift_mm_per_s": null, "quadrupole_splitting_mm_per_s": 2.26, "Vzz_1e21_V_per_m2": 20.7, "asymmetry": 0.39, "Vzz_axis": "along a"}}}, "ground_state": {"method": "r²SCAN", "program": "dft", "energy_above_hull_meV_per_atom": 12, "magnetic_order": "none"}, "notes_on_the_results": {"notes": ["The parameters are for atoms at rest. Velocities are for the γ ray of 77.3 keV. The splitting has the sign of eQVzz, for the ground level's tabulated quadrupole moment Q of +547 mb (Stone, IAEA, INDC(NDS)-0833, 2021).", "At Au the isomer shift comes out as +6.87 mm/s.", "By Löwdin's projections in the DFT code, Au's d orbitals hold 9.69 electrons, and dxy + dx²−y² − (dxz + dyz)/2 − dz² is −0.01, with z along the axis of Vzz. These counts move charge from anions to cations, so they compare only between sites with like neighbours, and to about 0.03 electron. A positive imbalance makes Vzz more positive, but uneven p orbitals, which aren't counted, often outweigh it.", "The isomer shift is against a source in Pt, from the density at the nucleus by a straight line that is fitted to the measured shifts of 12 sites. It misses those by nearly a fifth of their range, so the shift isn't given as a value."]}, "run_times": {"this_property": ["r²SCAN single point with electric field gradients (8 atoms, 1,820 k-points): 85 s on 4 vCPUs (AMD EPYC).", "r²SCAN single point with electric field gradients on a coarser k-mesh as a check (8 atoms, 880 k-points): 2.5 min on 4 vCPUs (Intel Xeon).", "r²SCAN single point (8 atoms, 432 k-points): 58 s on 4 vCPUs (AMD EPYC).", "Together these used 20 vCPU-minutes."]}}